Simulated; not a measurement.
{"formula": "Cs2CdI4", "space_group": "P2_1/m", "property": "effective masses", "method": {"name": "r²SCAN+rVV10 without spin–orbit coupling or phonons, as the bare bands' conductivity masses, averaged over each edge's carriers at 300 K", "program": "The DFT code and BoltzTraP2 26.3.1", "known_error": "In our tests against HSE06 with spin–orbit coupling, r²SCAN's mean masses were 8% off for the electrons of 12 semiconductors and 13% off for the holes of nine, which were mostly too light."}, "notes": ["A carrier's mass is the harmonic mean over directions.", "The distance to the next band is the least at one k-point, among the states within 0.1 eV of the edge.", "Spin–orbit coupling on its heavy atoms can change the masses markedly.", "The remaining notes are on the crystal's structure and ground state.", "The gap of a halide in r²SCAN+rVV10 is typically 25 to 35% too narrow, by our tests.", "With spin–orbit coupling a gap in r²SCAN+rVV10 is usually too narrow, so it needn't be nearer the real one than the gap without."], "values": {"electron_mass_mₑ": 0.47, "electron_masses_by_direction_mₑ": {"along b": 0.37, "at 17° from [101]": 0.45, "at 3° from [10−1]": 0.68}, "electron_density_of_states_mass_mₑ": 0.46, "effective_density_of_conduction_states_at_300_K_per_cm3": 7.7e+18, "conduction_bottom_at": "Γ", "distance_to_the_next_conduction_band_eV": 0.55, "hole_mass_mₑ": 0.9, "hole_masses_by_direction_mₑ": {"along b": 0.32, "at 5° from a": 6.2, "at 5° from the normal to the ab plane": 12}, "hole_density_of_states_mass_mₑ": 2.2, "effective_density_of_valence_states_at_300_K_per_cm3": 8.1e+19, "valence_top_at": "Γ", "distance_to_the_next_valence_band_eV": 0.02}, "structure": {"cell": {"a": 7.784, "b": 8.287, "c": 11.015, "beta": 110.95}, "sites": [["Cs", "2e", 0.1575, 0.25, 0.4655], ["Cs", "2e", 0.712, 0.25, 0.9084], ["Cd", "2e", 0.5895, 0.25, 0.2793], ["I", "2e", 0.2155, 0.25, 0.1386], ["I", "2e", 0.6891, 0.25, 0.5517], ["I", "4f", 0.2401, 0.0142, 0.786]], "relaxed_in": "r²SCAN+rVV10", "starting_structure": "a measured one from the Crystallography Open Database"}, "ground_state": {"method": "r²SCAN+rVV10", "program": "dft", "energy_above_hull_meV_per_atom": 0, "magnetic_order": "none"}, "run_times": {"this_property": ["r²SCAN+rVV10 single point with band energies, 6 runs (14 atoms, 18 k-points): from 11 s (bands at 14 k-points) to 47 s (bands at 320 k-points) on 16 vCPUs (AMD EPYC), summing to 3.1 min.", "BoltzTraP2, band interpolation and Boltzmann transport (14 atoms, 6 bands, 400 irreducible k-points): 12 s on 4 vCPUs (AMD EPYC).", "Together these used 51 vCPU-minutes."]}}